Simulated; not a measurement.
{"material": "amorphous SiO₂/largely crystalline HfO₂ with an oxide layer of 75% Dy and 25% Zr", "family": "dipole layers between amorphous silica and largely crystalline hafnia", "design": {"dopant": "Dy", "codopant": "Zr", "share": 25}, "added_cations_1e14_per_cm2": {"Dy": 5.44, "Zr": 1.81}, "method": "Learned potentials made this structure. NEP89 quenched the two films, and PET-MAD relaxed them, and then, with every mass set to 25 u, melted the middle of the stack at 5000 K, held it at 3200 K for 4.5 ps, cooled it to 1400 K in 9 ps and then to 100 K, and relaxed it. r²SCAN in our DFT code at 500 eV (PAW, Γ point, dipole correction) then relaxed it for up to 12 steps, towards 0.12 eV/Å. Atoms tagged 0 stayed where the potentials put them, and those tagged 2 moved as one body. The undoped stacks' and crystalline oxides' values were calculated beforehand in our DFT code, with the same PAW files. A threshold shift is the vacuum step of a blank, which is the same stack with a layer of HfO₂, less this stack's. The learned potential is poor for open 4f shells, so it melted Y in place of Dy, and only the DFT relaxation tells the two apart. There Dy is trivalent, with its 4f electrons held in the core, so their levels are left out of the gap.", "check_against_measurements": "This method missed its check: for six elements, differences between mean shifts were 0.32 V off, where 0.25 was allowed and predicting no change gives 0.44. That supports a large change's direction, and not its size. The other quantities are unchecked. Measured with Dy alone, in other stacks: about −0.25 V from a 1 nm cap, of which an unknown share reached the interface (Van Elshocht et al., Journal of Vacuum Science and Technology B 27, 209, 2009). No measured shift was compared for Zr.", "limits": "There is no silicon channel, gate metal or fixed charge, and the layer was put at the interface by hand. The potentials have no explicit long-range electrostatics. PET-MAD's energies favour large dipoles more than r²SCAN's do, so it probably exaggerates differences between layers. The slab's free faces can set its gap. The melt's height is fixed by an assumed volume for each oxide, which the added thickness mostly repeats.", "note": "This is one small glass. Its step scatters from glass to glass by 0.6 to 1.2 V, depending on the layer, so only the mean of many is a prediction. A state's shares are as our DFT code divides it among the atoms, and another division would give other shares.", "caution": "Some of these results are doubtful; see the notes after them.", "zero_of_the_shifts": "The blank only adds HfO₂ to HfO₂, which should shift nothing, yet its vacuum step lies 0.26 ± 0.05 V from that of the stack with no layer, for an unknown cause. So the zero of these shifts is unsure by about that much, and those from the blank were mostly more negative than the measured ones.", "threshold_shift_of_all_cells_V": {"mean": -0.361, "standard_error": 0.074, "cells": 127, "mean_from_the_stack_with_no_layer": -0.1}, "r2SCAN": {"vacuum_step_hafnia_less_silica_eV": -0.82, "slab_gap_eV": 4.582, "highest_filled_state_shares": {"Si": 0.0, "O": 0.95, "Hf": 0.05, "Zr": 0.0, "Dy": 0.0}, "lowest_empty_state_shares": {"Si": 0.0, "O": 0.43, "Hf": 0.51, "Zr": 0.02, "Dy": 0.04}, "threshold_shift_V": -1.021, "largest_force_left_eV_per_angstrom": 0.035, "dopants": {"Dy": {"effective_coordination_number": 5.33, "oxygen_bond_angstrom": 2.261, "share_of_its_oxygens_on_Si": 0.5, "share_of_its_oxygens_on_Hf": 0.5}, "Zr": {"effective_coordination_number": 5.97, "oxygen_bond_angstrom": 2.115, "share_of_its_oxygens_on_Si": 0.31, "share_of_its_oxygens_on_Hf": 0.69}}, "Si_O_Si_bridges": 42, "oxygens_on_one_Si": 12, "O_O_bonds": 0}, "structure_from_the_learned_potentials": {"cell_angstrom": [10.5, 10.5, 29.0], "elements": "Si O O O O Si Si O O O Si O Si O O Si Si O Si Si O O O O O O O Si O O Si O O O O O O O Si O Si Si O O Si O Si O O O O Si O O O O Si O O O Si O O Si O O Si O O Si Si Si O O O O Hf O O Hf Hf O O O O O Hf O O O O O Hf O O O Hf O O O O O O Hf O O Hf Hf Hf O O O O O Hf O O Hf Hf Hf O O Hf O O Hf O O O O Hf Hf O O Hf O Hf O Hf Hf O Hf Hf O O Zr O Dy O O O O O O O Dy Dy Dy O Dy O Dy O Zr O", "tags": "111110100100100011010101010011010011110010011010100100100001111001011011112111211211121112121122212211112122121221111112222221212122112222122222111111111111111111111", "positions_angstrom": [[10.252, 3.334, 13.597], [8.258, 8.132, 12.886], [6.269, 6.308, 11.278], [1.534, 8.668, 13.878], [9.165, 4.515, 13.971], [1.683, 9.349, 5.928], [9.138, 6.972, 9.59], [3.358, 4.165, 8.524], [4.925, 0.256, 5.685], [8.538, 8.288, 10.318], [9.61, 0.079, 6.112], [5.833, 0.377, 8.152], [3.177, 1.561, 11.458], [0.012, 7.313, 8.804], [5.95, 8.423, 5.356], [5.747, 9.278, 8.422], [8.91, 2.41, 9.887], [3.596, 2.78, 12.451], [7.364, 8.308, 6.2], [7.975, 1.595, 12.556], [2.105, 6.207, 7.771], [0.39, 3.985, 12.192], [8.967, 1.576, 5.934], [0.914, 2.978, 14.684], [4.511, 8.769, 7.477], [5.588, 9.122, 10.025], [7.072, 8.589, 7.783], [4.584, 9.181, 5.883], [9.917, 1.214, 10.269], [1.623, 1.182, 11.806], [1.116, 0.447, 8.233], [6.859, 1.81, 13.664], [8.209, 4.13, 6.624], [3.106, 8.949, 5.205], [4.089, 7.934, 11.665], [5.161, 4.246, 14.085], [7.884, 2.558, 11.162], [8.013, 0.075, 11.914], [8.014, 2.541, 6.856], [8.266, 6.064, 8.525], [8.767, 9.152, 11.732], [0.682, 6.831, 7.4], [0.907, 7.991, 6.321], [10.351, 9.567, 11.74], [4.936, 9.376, 11.512], [1.533, 2.036, 8.218], [0.777, 8.158, 15.218], [8.243, 2.182, 8.428], [1.525, 5.226, 10.195], [2.145, 10.183, 7.24], [6.48, 2.259, 6.448], [0.554, 0.296, 10.965], [10.131, 0.107, 7.67], [10.202, 5.732, 6.744], [4.005, 0.182, 11.594], [7.892, 6.78, 6.031], [8.597, 5.654, 6.975], [3.987, 2.076, 7.258], [8.492, 9.428, 5.792], [9.559, 5.983, 10.908], [3.856, 4.226, 13.142], [3.945, 6.356, 9.638], [9.846, 3.738, 9.742], [5.31, 1.259, 6.889], [0.48, 10.253, 5.234], [3.443, 2.032, 9.936], [3.064, 2.584, 8.456], [1.366, 10.247, 9.67], [3.93, 5.428, 12.02], [2.675, 5.5, 9.091], [4.71, 6.48, 11.056], [0.128, 4.681, 10.784], [0.689, 9.45, 16.226], [1.851, 2.768, 17.826], [1.957, 9.148, 21.982], [0.262, 10.478, 20.029], [7.214, 9.274, 18.132], [3.764, 4.34, 16.397], [8.955, 9.148, 21.98], [6.629, 8.469, 14.393], [1.955, 6.679, 19.671], [3.707, 8.822, 23.794], [0.176, 7.773, 19.85], [0.052, 4.543, 16.529], [0.241, 2.488, 19.892], [1.952, 1.175, 21.78], [0.115, 3.994, 18.506], [0.2, 5.271, 20.107], [1.879, 6.881, 15.625], [5.456, 3.896, 21.98], [7.159, 2.512, 19.911], [8.957, 3.9, 21.983], [5.462, 6.692, 19.679], [5.429, 10.459, 18.154], [3.706, 1.129, 23.734], [0.205, 6.381, 23.745], [3.708, 10.261, 22.264], [8.928, 2.828, 18.167], [7.206, 6.38, 23.74], [1.957, 3.9, 21.978], [7.167, 7.842, 19.712], [7.202, 0.008, 20.057], [3.701, 10.483, 20.136], [5.478, 1.345, 19.628], [0.209, 3.57, 23.793], [3.68, 5.256, 20.112], [5.456, 7.675, 23.37], [0.205, 10.263, 22.264], [7.177, 3.963, 18.453], [7.205, 3.57, 23.795], [5.463, 2.717, 17.99], [0.205, 8.823, 23.793], [8.954, 1.176, 21.783], [1.988, 5.278, 18.148], [3.717, 3.983, 18.458], [5.415, 5.279, 18.228], [3.668, 2.489, 19.822], [8.916, 1.367, 19.642], [8.903, 6.738, 19.666], [8.955, 7.676, 23.371], [8.957, 6.427, 21.786], [3.707, 6.38, 23.742], [5.455, 2.424, 23.37], [5.454, 1.175, 21.784], [0.206, 1.13, 23.736], [1.944, 1.383, 19.635], [7.204, 8.821, 23.794], [8.986, 7.992, 17.952], [5.454, 6.423, 21.786], [8.933, 0.027, 18.125], [8.956, 2.424, 23.369], [1.955, 7.677, 23.374], [7.001, 4.293, 16.369], [7.166, 5.288, 20.133], [0.206, 5.015, 22.271], [5.457, 9.146, 21.978], [3.707, 5.013, 22.269], [7.207, 1.129, 23.741], [3.747, 9.195, 18.536], [7.207, 5.012, 22.268], [1.955, 6.427, 21.789], [1.956, 2.425, 23.366], [7.207, 10.263, 22.267], [3.706, 3.571, 23.794], [3.742, 7.8, 20.013], [1.868, 4.853, 15.877], [9.9, 7.363, 15.104], [5.629, 2.455, 15.41], [9.466, 1.958, 13.174], [7.154, 6.51, 14.648], [8.831, 5.346, 18.218], [2.027, 8.106, 18.2], [5.841, 9.402, 12.811], [2.632, 4.959, 13.95], [2.146, 0.143, 18.04], [8.848, 5.715, 15.965], [7.902, 5.914, 12.675], [1.849, 1.195, 16.024], [7.056, 9.295, 16.08], [5.396, 5.805, 16.002], [4.814, 7.607, 14.764], [3.032, 7.23, 13.63], [5.296, 7.904, 17.93], [0.168, 9.208, 18.312], [3.778, 1.447, 15.476]]}, "structure_after_r2SCAN": {"cell_angstrom": [10.5, 10.5, 29.0], "elements": "Si O O O O Si Si O O O Si O Si O O Si Si O Si Si O O O O O O O Si O O Si O O O O O O O Si O Si Si O O Si O Si O O O O Si O O O O Si O O O Si O O Si O O Si O O Si Si Si O O O O Hf O O Hf Hf O O O O O Hf O O O O O Hf O O O Hf O O O O O O Hf O O Hf Hf Hf O O O O O Hf O O Hf Hf Hf O O Hf O O Hf O O O O Hf Hf O O Hf O Hf O Hf Hf O Hf Hf O O Zr O Dy O O O O O O O Dy Dy Dy O Dy O Dy O Zr O", "tags": "111110100100100011010101010011010011110010011010100100100001111001011011112111211211121112121122212211112122121221111112222221212122112222122222111111111111111111111", "positions_angstrom": [[10.094, 3.101, 13.447], [8.072, 8.217, 12.856], [6.368, 6.229, 11.288], [1.303, 8.288, 13.576], [8.973, 4.2, 13.871], [1.683, 9.349, 5.928], [9.137, 6.956, 9.582], [3.358, 4.165, 8.524], [4.925, 0.256, 5.685], [8.479, 8.24, 10.284], [9.61, 0.079, 6.112], [5.833, 0.377, 8.152], [3.115, 1.395, 11.383], [0.012, 7.313, 8.804], [5.95, 8.423, 5.356], [5.747, 9.278, 8.422], [8.902, 2.447, 9.859], [3.659, 2.526, 12.405], [7.364, 8.308, 6.2], [7.825, 1.517, 12.387], [2.105, 6.207, 7.771], [0.26, 3.866, 12.107], [8.967, 1.576, 5.934], [0.807, 2.708, 14.47], [4.511, 8.769, 7.477], [5.581, 9.044, 10.008], [7.072, 8.589, 7.783], [4.584, 9.181, 5.883], [9.912, 1.263, 10.23], [1.556, 1.122, 11.793], [1.116, 0.447, 8.233], [6.705, 1.675, 13.485], [8.209, 4.13, 6.624], [3.106, 8.949, 5.205], [4.125, 7.745, 11.637], [5.088, 4.042, 13.987], [7.841, 2.599, 11.091], [7.798, 0.059, 11.616], [8.014, 2.541, 6.856], [8.266, 6.064, 8.525], [8.604, 9.163, 11.657], [0.682, 6.831, 7.4], [0.907, 7.991, 6.321], [10.184, 9.598, 11.722], [4.853, 9.242, 11.463], [1.533, 2.036, 8.218], [0.472, 7.656, 14.809], [8.243, 2.182, 8.428], [1.545, 5.212, 10.222], [2.145, 10.183, 7.24], [6.48, 2.259, 6.448], [0.461, 0.273, 10.945], [10.131, 0.107, 7.67], [10.202, 5.732, 6.744], [3.805, -0.052, 11.421], [7.892, 6.78, 6.031], [8.597, 5.654, 6.975], [3.987, 2.076, 7.258], [8.492, 9.428, 5.792], [9.605, 5.983, 10.883], [3.856, 4.021, 12.976], [4.0, 6.313, 9.589], [9.838, 3.77, 9.642], [5.31, 1.259, 6.889], [0.48, 10.253, 5.234], [3.424, 1.971, 9.909], [3.064, 2.584, 8.456], [1.302, 10.217, 9.665], [4.013, 5.194, 11.846], [2.675, 5.5, 9.091], [4.816, 6.336, 10.998], [0.115, 4.655, 10.732], [0.267, 8.832, 15.919], [1.609, 2.192, 17.533], [1.715, 8.531, 21.686], [0.06, 9.872, 19.72], [6.972, 8.731, 17.919], [3.567, 3.857, 16.113], [8.713, 8.531, 21.684], [6.355, 8.246, 14.277], [1.72, 6.086, 19.386], [3.465, 8.205, 23.498], [-0.089, 7.18, 19.524], [-0.143, 4.168, 16.306], [0.012, 1.894, 19.602], [1.711, 0.559, 21.484], [-0.114, 3.41, 18.21], [0.009, 4.672, 19.818], [1.578, 6.454, 15.311], [5.214, 3.28, 21.684], [6.929, 1.912, 19.62], [8.715, 3.283, 21.688], [5.226, 6.104, 19.414], [5.169, 9.859, 17.922], [3.464, 0.512, 23.438], [-0.037, 5.764, 23.449], [3.466, 9.644, 21.968], [8.705, 2.226, 17.862], [6.964, 5.763, 23.444], [1.715, 3.283, 21.683], [6.94, 7.252, 19.445], [6.963, -0.585, 19.765], [3.417, 9.881, 19.834], [5.233, 0.775, 19.34], [-0.033, 2.953, 23.497], [3.436, 4.658, 19.833], [5.214, 7.059, 23.074], [-0.037, 9.646, 21.969], [6.955, 3.394, 18.184], [6.963, 2.953, 23.499], [5.26, 2.153, 17.672], [-0.037, 8.207, 23.497], [8.712, 0.559, 21.487], [1.809, 4.722, 17.854], [3.492, 3.415, 18.16], [5.172, 4.698, 17.985], [3.434, 1.892, 19.496], [8.702, 0.784, 19.356], [8.661, 6.148, 19.407], [8.713, 7.059, 23.075], [8.715, 5.81, 21.49], [3.466, 5.763, 23.446], [5.214, 1.808, 23.074], [5.212, 0.558, 21.488], [-0.036, 0.513, 23.44], [1.704, 0.769, 19.331], [6.962, 8.204, 23.498], [8.715, 7.312, 17.558], [5.212, 5.806, 21.49], [8.716, -0.604, 17.891], [8.714, 1.808, 23.073], [1.713, 7.06, 23.078], [6.827, 3.931, 16.164], [6.917, 4.696, 19.857], [-0.036, 4.398, 21.975], [5.215, 8.53, 21.682], [3.465, 4.397, 21.973], [6.965, 0.512, 23.445], [3.496, 8.605, 18.233], [6.965, 4.395, 21.972], [1.713, 5.81, 21.493], [1.714, 1.808, 23.07], [6.965, 9.646, 21.971], [3.464, 2.954, 23.498], [3.511, 7.212, 19.704], [1.679, 4.43, 15.594], [9.672, 6.773, 14.446], [5.378, 2.144, 15.181], [9.347, 1.716, 13.016], [6.978, 6.314, 14.585], [8.628, 4.717, 18.032], [1.783, 7.51, 17.907], [5.667, 9.404, 12.806], [2.555, 4.686, 13.694], [1.912, -0.447, 17.685], [8.626, 5.37, 15.881], [8.116, 5.966, 12.744], [1.651, 0.733, 15.737], [6.832, 9.053, 15.92], [5.208, 5.472, 15.826], [4.568, 7.32, 14.624], [2.881, 6.918, 13.401], [5.086, 7.294, 17.613], [-0.072, 8.599, 17.984], [3.567, 0.991, 15.232]]}, "notes_on_the_results": {"known_limit": "Where our DFT code holds a lanthanide's 4f shell in the core, it uses pslibrary's PAW files with an added f projector. That projector was set by agreement with VASP, so a repeat in VASP isn't wholly independent. "}, "run_times": ["melt and quench of 2 cells with the learned potential PET-MAD, 64 runs (165 atoms): 3,005 to 5,240 s each on 4 vCPUs (AMD EPYC).", "r²SCAN relaxation in our DFT code, 128 runs (165 atoms): 149 to 958 s each on 16 vCPUs (AMD EPYC, Intel Xeon).", "HSE06 single point in our DFT code, 4 runs (165 atoms): 611 to 1,019 s each on 16 vCPUs (AMD EPYC, Intel Xeon)."]}